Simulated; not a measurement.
{"formula": "BaHfN2", "space_group": "P4/nmm", "property": "point defect", "of": {"defect": "O on N's site", "site": ["N", "2c", 0.25, 0.25, 0.679]}, "method": {"name": "r²SCAN supercell at one k-point, searched from several starting structures in PBEsol, corrected for its size, and set against HSE06's band edges", "program": "VASP 6.6.1, with our DFT code for the band edges and the permittivity, and pydefect 0.10.1 for the correction", "known_error": "Twenty donors' levels were 0.15 eV from measured ones on average, but the seven deeper than 0.1 eV were 0.4 off and the worst 1.4; formation energies were 0.5 eV off for Schottky and Frenkel pairs, nearly all in halides, and a like calculation of neutral oxygen vacancies was 0.8 eV off."}, "notes": ["Only the nearest neighbours are listed, so longer bonds may be left out.", "The remaining notes are on the crystal's structure and ground state.", "The gap in r²SCAN is typically 20 to 30% too narrow, by our tests."], "caution": "Some of these results are doubtful; see the notes after them.", "structure": {"origin_choice": 2, "cell": {"a": 4.132, "c": 8.394}, "sites": [["Ba", "2c", 0.25, 0.25, 0.3486], ["Hf", "2c", 0.25, 0.25, 0.9145], ["N", "2a", 0.75, 0.25, 0], ["N", "2c", 0.25, 0.25, 0.679]], "relaxed_in": "r²SCAN", "starting_structure": "a calculated one from the Materials Project"}, "values": {"host_band_gap_eV": 2.29, "stable_charges": [1, 0], "transition_levels": [{"charges": "+1/0", "above_valence_band_eV": 2.28, "below_conduction_band_eV": 0.01, "kind": "shallow donor"}], "formation_energy_with_fermi_level_at_valence_band_top_eV": {"+1": -2.04, "0": 0.24}, "formation_energy_with_fermi_level_in_mid_gap_eV": -0.89, "growth_for_these_energies": {"favours_the_defect": "most", "chemical_potentials_from_elements_at_0_K_eV": {"O": -5.64, "N": -2.47}, "in_equilibrium_with": ["elemental Ba", "solid HfN from OQMD", "solid Ba₂HfO₄ from the Materials Project"]}}, "ground_state": {"method": "r²SCAN", "program": "our DFT code", "energy_above_hull_meV_per_atom": 0, "magnetic_order": "none"}, "notes_on_the_results": {"notes": ["Charges from +1 to −1 were calculated, in a supercell of 64 atoms whose images lie 11.7 Å apart. There, at one mean-value k-point, away from Γ, VASP relaxed eight defect structures with PBEsol, and then, with r²SCAN, the best at each charge that the defect held. A relaxation stops, often at its first step in the second functional, once it is predicted to gain under 4 meV more in the first or 8 meV in the second, and that gain is counted. One that runs out of steps may have up to 50 meV left. The size correction (after Kumagai and Oba) uses a static permittivity of 20 to 31 by axis. Of two sites it is on the one that is lowest at a charge of +1, by 1.07 eV in PBEsol. Its other charges were started only there, and on another site its levels may differ.", "Aligned by the mean electrostatic potential, HSE06's valence-band top lies 0.46 eV below r²SCAN's, and its conduction-band bottom 0.12 eV above r²SCAN's, whose gap is 1.70 eV with the supercell's settings. These values leave out spin–orbit coupling, which narrows the ground state's gap by 0.07 eV. Unless it is said below, a deep level stays put while those edges move, so its depth changes by that edge's shift.", "The level (+1/0) is shallow: no deeper state of its electron was found by a search that began in PBEsol, and a hydrogen-like model with a calculated band mass of 0.33 free-electron masses binds it by under 0.01 eV.", "At a charge of +1, it has 1 Hf at 1.96 Å and 1 Ba at 2.80 Å, where N had 1 Hf at 1.98 Å and 1 Ba at 2.77 Å.", "At a charge of −1 the extra electrons spread widely from each of the search's usual starting structures that settled in PBEsol, whose conduction band lies too low. So three distorted starting structures were relaxed again at a k-point where that band lies 0.68 eV higher. None gave a settled structure with those electrons localised in the gap. A DX centre isn't ruled out.", "N₂ and O₂ are taken as no richer than at 1000 K and 1 bar, and all else is at 0 K. With the Fermi level less than 2.04 eV above the valence-band top its energy is below zero, so it would form until it had pushed the Fermi level back."]}, "run_times": {"this_property": ["Our DFT code, r²SCAN single point (8 atoms, 64 k-points): 10 s on 4 vCPUs (Intel Xeon Platinum 8488C).", "Our DFT code, HSE06 single point with band energies (8 atoms, 64 k-points, bands at 1 k-point): 25 s on 16 vCPUs (AMD EPYC).", "Our DFT code, r²SCAN single point with band energies (8 atoms, 128 k-points, bands at 4 k-points): 8 s on 4 vCPUs (AMD EPYC).", "Our DFT code, r²SCAN DFPT Γ-point phonons, permittivity and Born charges with their ground state (8 atoms, 100 k-points, further k-points of its own for the field's response): 25 s on 16 vCPUs (AMD EPYC).", "pydefect, finite-size charge corrections, 7 runs: 2 to 3 s each on 4 vCPUs (Intel Xeon), summing to 16 s.", "Its runs, timed or not, include those on the perfect crystal, and any on an element, but not those behind its hull of competing phases."]}}